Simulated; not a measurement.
{"formula": "MgHg4S5", "space_group": "I-4m2", "property": "surface energy and band edges", "of": {"face": "(1 1 10)", "termination": "MgHg4S5, with MgHg4S5 at 2.06 Å beneath it as cut"}, "method": {"name": "r²SCAN+rVV10 on a slab, with HSE06 for the band edges that are marked so", "program": "dft", "known_error": "In our tests on ten faces, ionisation energies were on average 0.4 eV off in HSE06 and 0.8 in r²SCAN, and up to 1.1 and 1.7 too low (MgO), and seven faces' affinities 0.3 and 0.4 eV off on average, and up to 0.9 and 1.2; the surface energy is untested."}, "notes": ["The cut breaks 6.6 Hg–S (2.55 to 2.56 Å) and 1.7 Mg–S (2.45 Å) bonds per nm², for the two new faces together.", "The slab is bare and stoichiometric. A learned potential (PET-OMat) chose its cut and starting positions, from which r²SCAN+rVV10 relaxed it, with its middle held. A reconstruction may have been missed.", "The values leave out spin–orbit coupling."], "caution": "The crystal's structure or ground state is in some doubt; see the notes after the results.", "values": {"surface_energy_J_per_m2": 0.44, "ionisation_energy_eV": 5.86, "electron_affinity_eV": 5.5, "ionisation_energy_hse06_eV": 6.2, "electron_affinity_hse06_eV": 5.24, "gap_at_face_eV": 0.37, "tensile_surface_stress_averaged_over_directions_N_per_m": 0.2, "outer_atoms_move_out_from_slab_middle_A": {"S": 0.17, "Hg": {"least": -0.55, "greatest": -0.45}, "Mg": -0.47}}, "structure": {"cell": {"a": 4.144, "c": 29.047}, "sites": [["Mg", "2a", 0, 0, 0], ["Hg", "4e", 0, 0, 0.1988], ["Hg", "4e", 0, 0, 0.4037], ["S", "2c", 0, 0.5, 0.25], ["S", "4f", 0, 0.5, 0.0448], ["S", "4f", 0, 0.5, 0.6476]], "relaxed_in": "r²SCAN+rVV10", "starting_structure": "a calculated one, made by putting other elements into a structure from the Materials Project or the Crystallography Open Database and relaxing it with the learned potential PET-OMat", "slab": {"atoms": 80, "thickness_A": 16.5, "surface_cell": {"a": 5.86, "b": 20.63, "gamma": 90.0}}}, "ground_state": {"method": "r²SCAN+rVV10", "program": "dft", "energy_above_hull_meV_per_atom": 50, "magnetic_order": "none"}, "notes_on_the_results": {"notes": ["The remaining notes are on the crystal's structure and ground state.", "In r²SCAN+rVV10, a gap as narrow as this crystal's is often half the real one, or less."]}, "run_times": {"this_property": ["The learned potential PET-OMat, first guess at the structure, which DFT may not use (10 atoms): 11 s on 4 vCPUs (Intel Xeon).", "The learned potential PET-OMat, screening and relaxations of candidate slabs, 3 runs (at most 128 atoms): from 35 s (1 face) to 3.6 min (14 faces) on 16 vCPUs (Intel Xeon), summing to 4.8 min.", "r²SCAN+rVV10 single point, 13 runs: from 11 s (20 atoms, 9 k-points, cell with vacuum) to 14 min (20 atoms, 500 k-points) on 4 vCPUs, summing to 28 min.", "r²SCAN+rVV10 single point, 6 runs (cell with vacuum): from 27 s (50 atoms, 4 k-points) to 1.9 min (80 atoms, 10 k-points) on 16 vCPUs (AMD EPYC), summing to 5.4 min.", "r²SCAN+rVV10 relaxation in a fixed cell, 2 runs (cell with vacuum): 38 s (20 atoms, 16 k-points, 6 steps) and 3.0 min (50 atoms, 6 k-points, 5 steps) on 4 vCPUs.", "r²SCAN+rVV10 relaxation in a fixed cell, 5 runs (cell with vacuum): from 27 s (40 atoms, 16 k-points, 4 steps) to 3.6 min (80 atoms, 8 k-points, 8 steps) on 16 vCPUs, summing to 9.1 min.", "r²SCAN+rVV10 relaxation in a fixed cell (20 atoms, 16 k-points, cell with vacuum, 4 steps): 5 s on one H100 GPU.", "r²SCAN+rVV10 single point with band energies, 4 runs (cell with vacuum): from 53 s (40 atoms, 25 k-points, bands at 24 k-points) to 4.7 min (80 atoms, 10 k-points, bands at 13 k-points) on 16 vCPUs (AMD EPYC), summing to 10 min.", "r²SCAN+rVV10 single point with band energies (10 atoms, 81 k-points, bands at 1 k-point): 23 s on 4 vCPUs (AMD EPYC 7R43).", "HSE06 single point (10 atoms, 81 k-points): 17 s on 16 vCPUs (AMD EPYC).", "HSE06 single point, 3 runs (cell with vacuum): from 3.7 min (20 atoms, 9 k-points) to 58 min (50 atoms, 4 k-points) on 16 vCPUs (AMD EPYC), summing to 68 min.", "HSE06 single point (50 atoms, 3 k-points, cell with vacuum): 16 min on 32 vCPUs (AMD EPYC).", "Together these used 37 vCPU-hours and 5 s of an H100.", "These runs were for 4 cuts of its faces together."]}}